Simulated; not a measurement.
{"formula": "C18H28MnN6O2S2", "space_group": "P-1", "property": "band gap and magnetic moments under pressure", "method": {"name": "r²SCAN+rVV10, from cells of slightly less and more volume with the shape and atoms relaxed, at 0 K", "program": "dft", "known_error": "In our tests of r²SCAN on nine mostly stiff crystals without moments, the gap's dE/d ln V was on average 1.0 eV from the measured one and its dE/dP 7 meV per GPa, though a soft crystal's error per GPa can be many times that, and those tests say nothing of a magnet's slopes."}, "notes": ["Its molecules, chains or layers are only weakly bound to one another, so the modulus, and any slope per GPa, is rough.", "The remaining notes are on the crystal's structure and ground state.", "Without a U, the gap in r²SCAN+rVV10 of a compound with moments on an open d shell can be several times too narrow.", "r²SCAN+rVV10 can choose the wrong magnetic order, or give one to a crystal that really has none."], "caution": "The crystal's structure or ground state is in some doubt; see the notes after the results.", "structure": {"cell": {"a": 6.968, "b": 8.24, "c": 10.097, "alpha": 75.68, "beta": 84.12, "gamma": 77.88}, "sites": [["N", "2i", 0.0862, 0.2135, 0.8402], ["N", "2i", 0.1334, 0.0751, 0.1519], ["N", "2i", 0.2279, 0.63, 0.5422], ["H", "2i", -0.0031, 0.3803, 0.9659], ["H", "2i", 0.0059, 0.8437, 0.5587], ["H", "2i", 0.0694, 0.6335, 0.7984], ["H", "2i", 0.1812, 0.0724, 0.695], ["H", "2i", 0.18, 0.5748, 0.3555], ["H", "2i", 0.2391, 0.8881, 0.4859], ["H", "2i", 0.274, 0.3048, 0.5164], ["H", "2i", 0.2063, 0.8065, 0.6637], ["H", "2i", 0.3238, 0.7323, 0.3439], ["H", "2i", 0.3516, 0.6343, 0.1313], ["H", "2i", 0.3584, 0.8507, 0.8697], ["H", "2i", 0.4256, 0.5137, 0.4048], ["H", "2i", 0.4797, 0.807, 0.1044], ["H", "2i", 0.4528, 0.3487, 0.9957], ["Mn", "1a", 0, 0, 0], ["C", "2i", 0.0593, 0.3701, 0.8647], ["C", "2i", 0.1018, 0.5117, 0.7705], ["C", "2i", 0.1628, 0.1981, 0.7153], ["C", "2i", 0.1655, 0.8013, 0.5637], ["C", "2i", 0.183, 0.4953, 0.639], ["C", "2i", 0.2147, 0.33, 0.6143], ["C", "2i", 0.2507, 0.1067, 0.2128], ["C", "2i", 0.2924, 0.611, 0.4044], ["C", "2i", 0.4243, 0.7233, 0.0548], ["O", "2i", 0.2836, 0.8198, 0.9568], ["S", "2i", 0.4088, 0.15, 0.3004]], "relaxed_in": "r²SCAN+rVV10", "starting_structure": "a measured one from the Crystallography Open Database"}, "values": {"gap_slope_with_pressure_meV_per_GPa": -104, "gap_slope_with_log_volume_eV": 1.14, "least_direct_gap_slope_with_log_volume_eV": 1.72, "log_moment_slope_with_log_volume": 0.0, "hydrostatic_bulk_modulus_GPa": 10.9}, "ground_state": {"method": "r²SCAN+rVV10", "program": "dft", "energy_above_hull_meV_per_atom": 181, "band_gap_eV": 2.29, "magnetic_order": "ferromagnetic", "kind_of_order_is_decided_in_this_method": false}, "notes_on_the_results": {"notes": ["With 2% less and more volume (steps of 0.02 in ln V), and the shape and atoms relaxed, in the same magnetic order, the pressure changes by +0.23 and −0.21 GPa, which is a bulk modulus of 10.9 GPa. Each 1% of volume changes a by 0.52%, b by 0.23% and c by 0.31%, and the angles too.", "The r²SCAN+rVV10 gap changes by −23 meV when squeezed and by +22 meV when stretched, so dE/d ln V is 1.14 eV and dE/dP is −104.2 meV per GPa.", "The least direct gap changes by −34 meV when squeezed and by +35 meV when stretched, so its dE/d ln V is 1.72 eV and its dE/dP is −157.7 meV per GPa.", "The integral of the spin density's size, which is 0.09 μB per atom, changes by 0.00% when squeezed and by +0.01% when stretched, so d ln m/d ln V is 0.00. The net moment doesn't change.", "The remaining notes are on the crystal's structure and ground state.", "Its volume ends 6% smaller than in the measured structure from which it began. The calculation leaves out thermal and zero-point expansion.", "The magnetic order is undecided, since the lowest states are too close to rank with confidence."]}, "run_times": {"this_property": ["r²SCAN+rVV10 relaxation in a fixed cell, 11 runs (57 atoms, 90 k-points, spin-polarised): from 55 s (5 steps) to 6.4 min (10 steps) on 16 vCPUs, summing to 29 min.", "r²SCAN+rVV10 single point with band energies, 3 runs (57 atoms, 90 k-points, bands at 83 k-points, spin-polarised): 79 s to 2.4 min each on 16 vCPUs (Intel Xeon), summing to 5.2 min.", "Together these used 9.1 vCPU-hours."]}}